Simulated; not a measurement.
{"series": "Ions by the loss of AsH3 from MMe2(AsH3), in the gas", "what_changes": "the central atom, M", "about": "These values are gathered from the members' own records, and the series may have further members that aren't given here. A pair of members is compared in the methods that have both. The methods disagree on it if two put it in opposite orders, each by more than any stated margin, and it's otherwise too close to tell if one is within that margin. Signs are counted likewise. A percentage is null where the mean size is within the margin. Agreement between methods doesn't show that they're right.", "quantities": [{"quantity": "the threshold at 0 K of dissociative ionisation, in eV", "methods_and_checks": ["A threshold is the least energy that an electron has to bring for the parts at rest, with no barrier or resonance calculated, and a negative one means that the step gives out energy. Single points in PySCF, in a triple-zeta basis with diffuse functions (quadruple zeta for CCSD(T)), on ωB97X-D3(BJ) structures, with a shared spin–orbit shift and, unless the value is vertical, zero-point energy. A member may never have been made. Each ion has the lowest form that any start reached. Other isomers weren't searched for, and may lie lower. The check that follows covers only the members that are marked as within it. On 16 measured thresholds of dissociative ionisation (of halomethanes, three hydrides and three carbonyls), ωB97M-V is off by a mean of 0.25 eV (2.1%), which passes the limit of 3% that was set beforehand, as do its trends."], "members": [{"member": "e⁻ + BMe2(AsH3) → BMe2⁺ + AsH3 + 2 e⁻", "ωB97M-V": 6.29, "PBE0-D3(BJ)": 6.7, "r²SCAN-D4": 6.66, "B2GP-PLYP-D3(BJ)": 6.46, "CCSD(T)": 6.53}, {"member": "e⁻ + AlMe2(AsH3) → AlMe2⁺ + AsH3 + 2 e⁻", "ωB97M-V": 6.22, "PBE0-D3(BJ)": 6.57, "r²SCAN-D4": 6.63, "B2GP-PLYP-D3(BJ)": 6.41, "CCSD(T)": 6.45}, {"member": "e⁻ + GaMe2(AsH3) → GaMe2⁺ + AsH3 + 2 e⁻", "ωB97M-V": 6.04, "PBE0-D3(BJ)": 6.18, "r²SCAN-D4": 6.28, "B2GP-PLYP-D3(BJ)": 6.12, "CCSD(T)": 6.16}, {"member": "e⁻ + InMe2(AsH3) → InMe2⁺ + AsH3 + 2 e⁻", "ωB97M-V": 5.97, "PBE0-D3(BJ)": 6.02, "r²SCAN-D4": 6.1, "B2GP-PLYP-D3(BJ)": 6.01, "CCSD(T)": 6.02}], "agreement": {"margin": 0.05, "all methods": {"on_each_member's_sign": {"agree": 4, "disagree": 0}, "on_each_pair's_order": {"agree": 5, "disagree": 0, "too_close_to_tell": 1}}, "PBE0-D3(BJ) against ωB97M-V": {"on_each_member's_sign": {"agree": 4, "disagree": 0}, "on_each_pair's_order": {"agree": 6, "disagree": 0}, "mean_difference": 0.238, "mean_absolute_difference_as_percent_of_the_mean_size": 3.9, "mean_absolute_difference_in_changes_between_members_as_percent_of_their_mean_size": 113.2}, "r²SCAN-D4 against ωB97M-V": {"on_each_member's_sign": {"agree": 4, "disagree": 0}, "on_each_pair's_order": {"agree": 5, "disagree": 0, "too_close_to_tell": 1}, "mean_difference": 0.288, "mean_absolute_difference_as_percent_of_the_mean_size": 4.7, "mean_absolute_difference_in_changes_between_members_as_percent_of_their_mean_size": 85.1}, "B2GP-PLYP-D3(BJ) against ωB97M-V": {"on_each_member's_sign": {"agree": 4, "disagree": 0}, "on_each_pair's_order": {"agree": 5, "disagree": 0, "too_close_to_tell": 1}, "mean_difference": 0.12, "mean_absolute_difference_as_percent_of_the_mean_size": 2.0, "mean_absolute_difference_in_changes_between_members_as_percent_of_their_mean_size": 47.4}, "CCSD(T) against ωB97M-V": {"on_each_member's_sign": {"agree": 4, "disagree": 0}, "on_each_pair's_order": {"agree": 6, "disagree": 0}, "mean_difference": 0.16, "mean_absolute_difference_as_percent_of_the_mean_size": 2.6, "mean_absolute_difference_in_changes_between_members_as_percent_of_their_mean_size": 59.6}}}, {"quantity": "the threshold at 0 K of dissociative attachment, with the electron on what remains, in eV", "methods_and_checks": ["A threshold is the least energy that an electron has to bring for the parts at rest, with no barrier or resonance calculated, and a negative one means that the step gives out energy. Single points in PySCF, in a triple-zeta basis with diffuse functions (quadruple zeta for CCSD(T)), on ωB97X-D3(BJ) structures, with a shared spin–orbit shift and, unless the value is vertical, zero-point energy. A member may never have been made. Each ion has the lowest form that any start reached. Other isomers weren't searched for, and may lie lower. Thresholds of attachment aren't checked against measurements."], "members": [{"member": "e⁻ + BMe2(AsH3) → BMe2⁻ + AsH3", "ωB97M-V": 0.37, "PBE0-D3(BJ)": 0.73, "r²SCAN-D4": 0.7, "B2GP-PLYP-D3(BJ)": 0.51, "CCSD(T)": 0.3}, {"member": "e⁻ + AlMe2(AsH3) → AlMe2⁻ + AsH3", "ωB97M-V": -0.7, "PBE0-D3(BJ)": -0.4, "r²SCAN-D4": -0.35, "B2GP-PLYP-D3(BJ)": -0.49, "CCSD(T)": -0.7}, {"member": "e⁻ + GaMe2(AsH3) → GaMe2⁻ + AsH3", "ωB97M-V": -0.83, "PBE0-D3(BJ)": -0.62, "r²SCAN-D4": -0.61, "B2GP-PLYP-D3(BJ)": -0.68, "CCSD(T)": -0.85}, {"member": "e⁻ + InMe2(AsH3) → InMe2⁻ + AsH3", "ωB97M-V": -1.07, "PBE0-D3(BJ)": -0.94, "r²SCAN-D4": -0.96, "B2GP-PLYP-D3(BJ)": -1.01, "CCSD(T)": -1.15}], "agreement": {"margin": 0.05, "all methods": {"on_each_member's_sign": {"agree": 4, "disagree": 0}, "on_each_pair's_order": {"agree": 6, "disagree": 0}}, "PBE0-D3(BJ) against ωB97M-V": {"on_each_member's_sign": {"agree": 4, "disagree": 0}, "on_each_pair's_order": {"agree": 6, "disagree": 0}, "mean_difference": 0.25, "mean_absolute_difference_as_percent_of_the_mean_size": 33.7, "mean_absolute_difference_in_changes_between_members_as_percent_of_their_mean_size": 17.5}, "r²SCAN-D4 against ωB97M-V": {"on_each_member's_sign": {"agree": 4, "disagree": 0}, "on_each_pair's_order": {"agree": 6, "disagree": 0}, "mean_difference": 0.253, "mean_absolute_difference_as_percent_of_the_mean_size": 34.0, "mean_absolute_difference_in_changes_between_members_as_percent_of_their_mean_size": 18.7}, "B2GP-PLYP-D3(BJ) against ωB97M-V": {"on_each_member's_sign": {"agree": 4, "disagree": 0}, "on_each_pair's_order": {"agree": 6, "disagree": 0}, "mean_difference": 0.14, "mean_absolute_difference_as_percent_of_the_mean_size": 18.9, "mean_absolute_difference_in_changes_between_members_as_percent_of_their_mean_size": 10.3}, "CCSD(T) against ωB97M-V": {"on_each_member's_sign": {"agree": 4, "disagree": 0}, "on_each_pair's_order": {"agree": 6, "disagree": 0}, "mean_difference": -0.0425, "mean_absolute_difference_as_percent_of_the_mean_size": 5.7, "mean_absolute_difference_in_changes_between_members_as_percent_of_their_mean_size": 6.5}}}]}